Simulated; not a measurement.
{"formula": "NiS2", "space_group": "Pa-3", "property": "relaxed structure and ground state", "method": {"name": "AM05", "program": "VASP 6.6.1", "in_general": "The crystal is relaxed with density functional theory in VASP, a plane-wave PAW code, using AM05, a GGA functional, with spin. DFT starts from a learned potential's guess (PET-MAD or PET-OMat) where that lies near the starting structure, and from the starting structure too where the guess goes far. A few collinear magnetic orders are tried wherever a moment survives, and the relaxation keeps the starting symmetry unless such an order lowers it. All this is at 0 K, for perfectly ordered crystals, without zero-point energy, spin–orbit coupling, a Hubbard U or long-range dispersion forces. VASP gives the energies, forces and stresses, and our own optimiser moves the atoms and the cell, with the stress corrected for the finite cutoff."}, "values": {"volume_Å3_per_atom": 14.02, "density_g_per_cm3": 4.85, "band_gap_eV": 0.0, "magnetic_order": "none"}, "structure": {"cell": {"a": 5.52}, "sites": [["Ni", "4a", 0, 0, 0], ["S", "8c", 0.3909, 0.3909, 0.3909]], "relaxed_in": "AM05", "starting_structure": "a measured one from the Crystallography Open Database", "before_relaxation": {"space_group": "Pa-3", "cell": {"a": 5.686}, "sites": [["Ni", "4a", 0, 0, 0], ["S", "8c", 0.3948, 0.3948, 0.3948]]}}, "measured": ["Measured at 295 K: a = 5.686 Å (Zeitschrift für Kristallographie 186, 213, 1989; COD 9008392). The relaxed volume is 8.5% smaller. In the measured cell, the relaxed fractional coordinates put every atom within 0.04 Å of its measured place."], "notes_on_the_results": {"notes": ["Relaxed NiS₂: space group Pa-3, 12 atoms in the primitive cell, 14.02 Å³ per atom, 4.85 g/cm³", "Neighbours: Ni has 6 S at 2.32 Å [NiS₆ octahedron, angles 86 to 94°]. S has 1 S at 2.09 Å and 3 Ni at 2.32 Å. The shortest Ni–Ni distance is 3.90 Å.", "Elemental S couldn't be calculated in AM05, so there is no formation energy.", "Magnetism: no moments. Weak ones appear on a coarse mesh of k-points, but not on the finest.", "Band gap (AM05): none, so it is a metal. The density of states at the Fermi level, averaged over about 0.1 eV, is 0.73 per eV per atom."]}, "run_times": {"this_calculation": ["VASP, AM05 single point, 6 runs (12 atoms): from 31 s (128 k-points, light settings) to 1.7 min (250 k-points, spin-polarised) on 16 vCPUs (AMD EPYC), summing to 6.1 min.", "The learned potential PET-OMat, finite-difference Hessian to precondition DFT's relaxation, 2 runs (12 atoms): 8 to 10 s each on 4 vCPUs (Intel Xeon).", "VASP, AM05 relaxation, 2 runs (12 atoms, 108 k-points, spin-polarised, 4 steps): 2.5 to 3.0 min each on 16 vCPUs (AMD EPYC).", "VASP, AM05 single point with band energies (12 atoms, 250 k-points, bands at 58 k-points): 76 s on 16 vCPUs (AMD EPYC).", "Together these used 3.4 vCPU-hours."]}}